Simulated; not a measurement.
{"formula": "MgV2O6", "space_group": "C2/m", "property": "Seebeck coefficient against doping and temperature", "of": {"carriers": "electrons"}, "method": {"name": "Boltzmann equation at a constant relaxation time, on HSE06's bands with spin–orbit coupling, as our own script fitted them to its levels and r²SCAN's", "program": "The DFT code and BoltzTraP2 26.3.1", "known_error": "In our only tests with gaps over 1 eV in r²SCAN, on three oxides and TiCoSb, whose gaps reach 2.2 eV, it fell short of all 14 measured coefficients, typically by a third."}, "notes": ["BoltzTraP2 interpolated the bands from 417 k-points that symmetry leaves distinct, and misses further points near the edges by about 1 meV.", "Each mass is that of one parabolic band with as many electrons and the same conductivity or Seebeck coefficient.", "The values without an axis are for grains of all orientations side by side. In so low a symmetry the axes are the conductivity's principal ones, which are found anew at each doping and temperature.", "While one sign of carrier conducts, the coefficient depends on how the relaxation time changes with energy, and not on its length. The second set of values has scattering in proportion to the density of states, which in doped crystals missed measurements by more, nearly always falling short, and sometimes had the wrong sign.", "Doping only moves the Fermi level in the static crystal's bands, which is crude at 10²¹ per cm³. Phonon drag and polarons are left out, and whether the crystal can be so doped or so heated isn't calculated.", "The remaining notes are on the crystal's structure and ground state.", "A real form can lie above another if it is made at high pressure or temperature. DFT can also misrank two forms, as r²SCAN puts rutile above anatase, and hcp Co above bcc.", "In our tests on thirteen oxides of pentavalent V, the gap in r²SCAN was from 13% narrower than the measured one to 30% wider, and more often wider."], "caution": "Some of these results are doubtful; see the notes after them.", "structure": {"cell": {"a": 9.326, "b": 3.44, "c": 6.784, "beta": 111.57}, "sites": [["Mg", "2a", 0, 0, 0], ["V", "4i", 0.1952, 0, 0.6596], ["O", "4i", 0.0417, 0, 0.7267], ["O", "4i", 0.3085, 0, 0.4364], ["O", "4i", 0.3489, 0, 0.8854]], "relaxed_in": "r²SCAN", "starting_structure": "a measured one from the Crystallography Open Database"}, "values": {"net_doping_per_cm3": [1e+18, 1e+19, 1e+20, 1e+21], "seebeck_coefficient_microvolt_per_K": {"300 K": [-756, -558, -360, -170], "600 K": [-837, -639, -441, -246], "900 K": [-877, -679, -480, -283]}, "seebeck_coefficient_with_scattering_by_density_of_states_microvolt_per_K": {"300 K": [-708, -510, -314, -138], "600 K": [-811, -613, -415, -225], "900 K": [-860, -662, -464, -269]}, "seebeck_coefficient_by_axis_microvolt_per_K": {"best conducting": {"300 K": [-764, -565, -368, -179], "600 K": [-850, -651, -453, -259], "900 K": [-887, -689, -491, -293]}, "second": {"300 K": [-737, -538, -340, -144], "600 K": [-793, -594, -396, -198], "900 K": [-829, -631, -432, -235]}, "third": {"300 K": [-753, -554, -357, -163], "600 K": [-826, -627, -429, -234], "900 K": [-866, -668, -469, -272]}}, "conductivity_over_relaxation_time_1e18_per_ohm_m_s": {"300 K": [0.0097, 0.097, 0.96, 8.6], "600 K": [0.0075, 0.075, 0.74, 7.1], "900 K": [0.0066, 0.066, 0.66, 6.4]}, "conductivity_over_relaxation_time_by_axis_1e18_per_ohm_m_s": {"best conducting": {"300 K": [0.02, 0.2, 2.0, 18], "600 K": [0.017, 0.17, 1.7, 16], "900 K": [0.015, 0.15, 1.5, 15]}, "second": {"300 K": [0.0074, 0.074, 0.73, 6.2], "600 K": [0.0044, 0.044, 0.43, 3.9], "900 K": [0.0031, 0.031, 0.31, 2.9]}, "third": {"300 K": [0.0019, 0.019, 0.19, 1.7], "600 K": [0.0014, 0.014, 0.14, 1.3], "900 K": [0.0012, 0.012, 0.12, 1.1]}}, "fermi_level_above_the_conduction_band_bottom_eV": {"300 K": [-0.17, -0.11, -0.05, 0.02], "600 K": [-0.39, -0.27, -0.15, -0.03], "900 K": [-0.63, -0.46, -0.28, -0.09]}, "conductivity_mass_in_electron_masses": {"300 K": [2.9, 2.9, 2.9, 3.3], "600 K": [3.8, 3.8, 3.8, 4.0], "900 K": [4.3, 4.3, 4.3, 4.4]}, "seebeck_mass_in_electron_masses": {"300 K": [7.6, 7.6, 7.6, 7.3], "600 K": [7.1, 7.2, 7.1, 7.1], "900 K": [6.5, 6.5, 6.5, 6.4]}, "highest_power_factor_over_relaxation_time_1e10_W_per_m_K2_s": {"300 K": 25, "600 K": 43, "900 K": 52}, "doping_at_that_power_factor_per_cm3": {"300 K": 9e+20, "600 K": 1e+21, "900 K": 1e+21}, "seebeck_coefficient_at_that_power_factor_microvolt_per_K": {"300 K": -176, "600 K": -246, "900 K": -283}, "gap_of_these_bands_eV": 4.15}, "ground_state": {"method": "r²SCAN", "program": "dft", "energy_above_hull_meV_per_atom": 13, "magnetic_order": "none"}, "notes_on_the_results": {"notes": ["The bands are r²SCAN's, corrected by a fit to HSE06's own levels at 59 k-points. Near the edges the fit misses a point that is left out of it by about 3 meV, on average.", "The bands have a gap of 4.15 eV, against a gap of 3.00 eV in r²SCAN with spin–orbit coupling.", "Within 0.3 eV of their bottom, the conduction bands have minima at a point near k = (0.61, 0.39, −0.6) (4 valleys), at a point near k = (0.64, 0.46, 0.1) (4 valleys, 0.10 eV higher) and at the zone-boundary point k = (0, 0, 0.5) (one valley, 0.16 eV higher). Here k is in the reciprocal axes of the conventional cell. Valleys with a barrier of under 15 meV between them count as one.", "The highest power factor is sought among the dopings of 10¹⁷ to 10²¹ per cm³ that give the coefficient the carriers' own sign, and leave the Fermi level within 0.5 eV of the gap. At 600 and 900 K it is still rising at one of those limits.", "The remaining notes are on the crystal's structure and ground state.", "The crystal lies 13 meV per atom above another structure of this formula, one built by analogy with a form of NiV₂O₆, in space group C2/c."]}, "run_times": {"this_property": ["r²SCAN+SOC single point with band energies, 6 runs (9 atoms, 108 k-points): from 7 s (bands at 8 k-points) to 26 s (bands at 149 k-points) on 16 vCPUs, summing to 96 s.", "Gaussian-process model of a hybrid's correction to the bands, 3 runs: 3 s each on 4 vCPUs (AMD EPYC), summing to 9 s.", "HSE06+SOC single point with band energies, 2 runs (9 atoms, 60 k-points, light settings): 7.6 min (bands at 22 k-points) and 9.2 min (bands at 17 k-points) on 16 vCPUs.", "BoltzTraP2, band interpolation and Boltzmann transport (9 atoms, 11 bands, 417 irreducible k-points): 15 s on 4 vCPUs (AMD EPYC).", "BoltzTraP2, band interpolation and search for valleys (9 atoms, 11 bands, 417 irreducible k-points): 8 s on 4 vCPUs (AMD EPYC).", "Together these used 4.9 vCPU-hours."]}}